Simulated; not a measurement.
{"formula": "Sr3NiInO6", "space_group": "C2/c", "property": "relaxed structure and formation energy", "method": {"name": "r²SCAN+U (U = 2.4 eV on Ni)", "program": "dft", "known_error": "On oxides and halides with a U in our tests, it missed measured formation enthalpies by 0.03 eV per atom and volumes by 1% on average. Its competing phases and elements may have used any of our builds. Put on one zero, their energies agreed within 0.13 meV per atom in nine of ten, but about one magnetic run in fifty ended in another state."}, "notes": ["A learned potential took the relaxation's first steps, and DFT finished it. No distortion of lower symmetry was looked for, except any that an order of spins or orbitals brings, so the crystal may be unstable against one.", "The hull is built from a list of measured and predicted phases of these elements, in the same method. Most of those were relaxed by a learned potential and then loosely by DFT, which in a few left the potential's cell as it was.", "The energies of the metals with a U, and of O₂, F₂ and Cl₂, each have a shift that is fitted to measured formation enthalpies.", "A label such as Sr1 counts that element's sites, in the structure's order.", "In our tests on oxides, the gap in r²SCAN with a U missed measured ones by 0.5 eV on average, and was about as often too wide as too narrow.", "r²SCAN+U can choose the wrong magnetic order, or give one to a crystal that really has none.", "With a U, an order of the d orbitals can distort a crystal far more than it really does."], "caution": "Some of these results are doubtful; see the notes after them.", "values": {"formation_energy_eV_per_atom": -2.409, "energy_above_hull_meV_per_atom": 0, "band_gap_eV": 0.83, "gap_is_direct": false, "least_direct_gap_eV": 0.98, "density_g_per_cm3": 5.93, "volume_Å3_per_atom": 13.56, "magnetic_order": "ferromagnetic", "kind_of_order_is_decided_in_this_method": false, "net_moment_μB_per_formula_unit": 1.0, "dimensions_of_bonding": 3, "is_polar": false, "nearest_neighbours_Å": {"Ni–O": 1.92, "In–O": 2.15, "Sr–O": 2.48}, "neighbours": {"Sr1 and Sr2": "8 O at 2.48 to 2.70 Å", "Ni": "6 O (2 at 1.92, 2 at 1.96 and 2 at 2.14 Å) [NiO₆ octahedron, uneven bonds, angles 85 to 95°]", "In": "6 O (2 at 2.15, 2 at 2.21 and 2 at 2.27 Å) [distorted InO₆ trigonal prism]", "O1, O2 and O3": "1 Ni at 1.92 to 2.14 Å, 1 In at 2.15 to 2.27 Å and 4 Sr at 2.48 to 2.70 Å"}, "shortest_distances_of_other_pairs_Å": {"Ni–In": 2.78, "Sr–Ni": 3.16, "Sr–Sr": 3.5, "Sr–In": 3.52}, "lowest_mixture_of_other_formulas": [{"formula": "Sr3Ni2O6", "space_group": "R-3c", "share_of_atoms": 0.5, "formation_energy_eV_per_atom": -2.205, "structure_is_by_analogy": true}, {"formula": "SrIn2O4", "space_group": "Pnma", "share_of_atoms": 0.318, "formation_energy_eV_per_atom": -2.327, "structure_is_from": "the Materials Project"}, {"formula": "SrO", "space_group": "Fm-3m", "share_of_atoms": 0.182, "formation_energy_eV_per_atom": -3.05, "structure_is_from": "the Materials Project"}], "energy_above_that_mixture_meV_per_atom": -12}, "structure": {"cell": {"a": 9.063, "b": 9.616, "c": 6.85, "beta": 92.45}, "sites": [["Sr", "4e", 0, 0.1192, 0.25], ["Sr", "8f", 0.1864, 0.4333, 0.3794], ["Ni", "4c", 0.25, 0.25, 0], ["In", "4e", 0, 0.7446, 0.25], ["O", "8f", 0.0696, 0.3469, 0.0452], ["O", "8f", 0.1258, 0.0929, 0.9135], ["O", "8f", 0.2221, 0.3214, 0.7048]], "relaxed_in": "r²SCAN+U (U = 2.4 eV on Ni)", "before_relaxation": {"source": "a calculated one from the Materials Project", "space_group": "R-3c", "cell": {"a": 9.753, "c": 11.282}, "sites": [["Sr", "18e", 0.3712, 0, 0.25], ["Ni", "6b", 0, 0, 0], ["In", "6a", 0, 0, 0.25], ["O", "36f", 0.0235, 0.176, 0.3875]]}}, "notes_on_the_results": {"notes": ["The crystal's relaxation began in space group R-3c with 22 atoms in the primitive cell, and didn't keep that symmetry.", "Through its 8 O, each Sr shares faces with 4 Sr and 2 Ni, edges with 4 Sr and 3 In, and corners with 4 Sr, 2 Ni and 2 In. Through its 6 O, Ni shares faces with 6 Sr and 2 In, and corners with 6 Sr. Through its 6 O, In shares faces with 2 Ni, edges with 9 Sr, and corners with 6 Sr.", "The formation energy is relative to fcc Sr (ferromagnetic in r²SCAN, unlike the real metal; the moments lower that metal by about 8 meV per Sr atom), Ni's fitted energy, tetragonal In and O₂'s fitted energy.", "Another structure of this formula, one from the Materials Project in space group P2_1/c, lies 1 meV per atom below the crystal, which counts as a tie, and has nearly the same volume.", "Another structure of this formula, one from the Materials Project in space group R-3c, lies 16 meV per atom above the crystal.", "The magnetic order is undecided, since the lowest states are too close to rank with confidence.", "The gap depends on the order: in r²SCAN+U and on the same k-points, another state, with opposed spins and no net moment, has a gap that is 0.09 eV wider.", "Occupations of the d shells' natural orbitals, out of 1 for each spin, with U = 2.4 eV on Ni: Ni, majority 1.00 × 3, 0.99, 0.62 and minority 1.00 × 2, 0.99, 0.36, 0.26.", "The electrons with a U may settle in several states, and this is the lowest that a search found in this cell. The orbitals with a U have less symmetry than the starting structure, and the atoms were free to follow.", "The band gap is indirect, from a point near k = (0.8, 0, −0.5) to Γ. Both edges of the gap belong to the majority spin. The least direct gap within one spin lies at a point near k = (0.16, 0, −0.48). Here k is in the reciprocal axes of the conventional cell."]}, "run_times": {"relaxation_and_ground_state": ["r²SCAN+U single point, 11 runs (22 atoms): from 12 s (108 k-points, light settings) to 44 s (32 k-points, spin-polarised) on 4 vCPUs (AMD EPYC), summing to 4.3 min.", "r²SCAN+U single point, 31 runs (spin-polarised): from 10 s (22 atoms, 108 k-points, light settings) to 2.4 min (88 atoms, 80 k-points) on 16 vCPUs, summing to 19 min.", "r²SCAN+U search for the lowest filling of the orbitals, 2 runs (22 atoms, spin-polarised, light settings): 39 s (12 k-points) and 95 s (3×3×3 k-mesh) on 4 vCPUs (AMD EPYC).", "r²SCAN+U search for the lowest filling of the orbitals (88 atoms, 4 k-points, spin-polarised, light settings): 73 s on 16 vCPUs (AMD EPYC).", "r²SCAN+U relaxation, 7 runs (spin-polarised): from 23 s (22 atoms, 128 k-points, 5 steps) to 7.0 min (88 atoms, 80 k-points, 2 steps) on 16 vCPUs (AMD EPYC), summing to 21 min.", "r²SCAN+U single point, 3 runs (44 atoms, spin-polarised, light settings): from 25 s to 48 s (both of those: 54 k-points) on 16 vCPUs (AMD EPYC), summing to 1.9 min.", "r²SCAN+U single point with band energies, 3 runs (22 atoms, 128 k-points, spin-polarised): from 15 s (bands at 10 k-points) to 45 s (bands at 114 k-points) on 16 vCPUs (AMD EPYC), summing to 83 s.", "Together these used 12 vCPU-hours."]}}